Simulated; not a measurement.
{"formula": "Co5PtAl6", "space_group": "Cmmm", "property": "magnetocrystalline anisotropy and orbital moments", "method": {"name": "r²SCAN with spin–orbit coupling, in the projected form, by second variation, summed by tetrahedra", "program": "dft", "known_error": "On 20 ferromagnetic metals in our tests, given their measured structures and orders, it had the measured easy direction for 16 and the anisotropy constant within a factor of two for 10, but another order can reverse its sign. r²SCAN has no unique form for spins that can tilt. On 60 random magnets with small cells, in the DFT code but with smearing, older PAW data and coarser k-meshes, the spin–orbit part in its multicollinear form, which we trust less, differed from the projected form's by a median of 21%, and had the other sign for 6. In the projected form, second variation came within 10% of self-consistent runs for 56 of the 58 of those that had both."}, "notes": ["With so heavy an element, second variation can be a third off a self-consistent result.", "The anisotropy is for 0 K, and includes the dipolar energy. We haven't tested the orbital moments against measurements.", "The remaining notes are on the crystal's structure and ground state.", "r²SCAN puts the magnetic metals Cr, Fe and Co too low in energy beside many of their compounds, so one that has been made can seem unstable, most of all where that element is among its competing phases.", "r²SCAN can give a metal moments that are too large, or that the real one lacks, and can choose the wrong order."], "values": {"anisotropy_constant_MJ_per_m3": 0.27, "anisotropy_energy_meV_per_magnetic_atom": 0.048, "easy_axis": "b", "hard_axis": "c", "direction_is_clear_of_the_k_point_error": true, "orbital_moments_μB": {"spins along b": {"Co1": 0.031, "Co2": 0.022, "Co3": 0.032}, "spins along a": {"Co1": 0.033, "Co2": 0.023, "Co3": 0.032}}}, "structure": {"cell": {"a": 4.1, "b": 12.299, "c": 5.703}, "sites": [["Co", "2a", 0, 0, 0], ["Co", "4i", 0, 0.334, 0], ["Co", "4j", 0, 0.3347, 0.5], ["Pt", "2d", 0, 0, 0.5], ["Al", "4l", 0, 0.5, 0.236], ["Al", "8n", 0, 0.1716, 0.2436]], "relaxed_in": "r²SCAN", "starting_structure": "a calculated one from the Alexandria database"}, "ground_state": {"method": "r²SCAN", "program": "dft", "energy_above_hull_meV_per_atom": 6, "magnetic_order": "ferrimagnetic", "kind_of_order_is_decided_in_this_method": false}, "notes_on_the_results": {"notes": ["In the calculated order, spins are opposed in all of the Co2–Co3 pairs at 2.85 Å and in none of the Co1–Co2 pairs at 2.89 Å. An element's sites are numbered as they come in the structure. The real crystal's pattern can be another.", "Spin–orbit coupling is added to the collinear state by second variation. In r²SCAN the spin moments within atomic spheres are Co1 1.00, Co2 0.62, Co3 −1.00, Pt −0.04 μB.", "The easiest direction is b. Spins along a cost 0.048 meV per magnetic atom more, and along c, the hardest, 0.522. The barrier between the first two is K = 0.265 MJ/m³, to within about 0.076 from the k-points and how they are summed.", "In meV per magnetic atom, the energy along a less that along b is made of +0.047 from spin–orbit coupling in second variation with smearing, +0.001 from removing the smearing and +0.000 from the dipolar fields between the atoms (without a sample's shape). Half the change in each element's spin–orbit energy is Co +0.002, Pt +0.043, Al +0.000. That splits what two elements cause together equally between them, and would add up to the first part if second order were exact.", "Orbital moments are means over a site's atoms, projected on orthogonalised (Löwdin) atomic orbitals, in second variation, and positive where parallel to the atom's spin.", "The dipolar part is summed over the spin density of the run without spin–orbit coupling. It leaves out each atom's field on itself, taking an atom to be all the points that lie nearest to it.", "In its projected form, r²SCAN sees the spin density only along the direction that is being tested, so a tilt of the spins away from that direction has no exchange field.", "The finest k-mesh has 8,748 points. The directions' energies are summed on it by tetrahedra, which have no smearing but converge more slowly with the k-mesh. The density, the spin and orbital moments and the elements' shares have a Gaussian smearing of 0.1 eV. The PAW data and the cutoff, of 627 eV, are the defaults of the DFT code."]}, "run_times": {"this_property": ["r²SCAN single point (12 atoms, 324 k-points, spin-polarised): 78 s on 4 vCPUs (Intel Xeon).", "NumPy and SciPy, dipolar sum over the spin density: 14 s on 4 vCPUs (Intel Xeon).", "r²SCAN single point with force-theorem magnetic anisotropy, continued from the converged state, 2 runs (12 atoms, 324 k-points, spin-polarised): 12 min (2,592-point k-mesh for the non-self-consistent bands) and 32 min (8,748-point k-mesh for the non-self-consistent bands) on 4 vCPUs (Intel Xeon).", "Together these used 3.0 vCPU-hours."]}}